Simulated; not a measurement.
{"formula": "Ba3WO5Br2", "space_group": "Cmcm", "property": "electric field gradients and quadrupole couplings", "method": {"name": "r²SCAN", "program": "dft", "known_error": "In our tests on 74 crystals, 83 quadrupole couplings of various elements lay typically 10% from the measured ones, and within 25% four times in five, though small ones can be far off."}, "notes": ["The gradients are for atoms at rest. Vzz is the tensor's principal value of largest size. A coupling is the size of eQVzz/h, for the isotope's tabulated quadrupole moment Q (Stone, IAEA, INDC(NDS)-0833, 2021). A site's number counts its element's sites in the structure's order.", "Spin–orbit coupling is left out, which can move the gradients at and beside W. In our tests it moved some heavy elements' by next to nothing, and Bi's in Bi₂Se₃ by over half.", "We haven't compared a gradient at W with measurement, so the known error doesn't cover it.", "The remaining notes are on the crystal's structure and ground state.", "In a wide-gap oxide of Ti, V, Nb, Ta, Mo or W, the gap in r²SCAN is typically 0 to 15% below the measured edge of absorption, by our tests."], "values": {"sites": {"Ba1": {"Vzz_1e21_V_per_m2": 4.03, "asymmetry": 0.03, "isotope": "137Ba", "quadrupole_coupling_size_MHz": 23.0, "highest_NQR_line_MHz": 11.5}, "Ba2": {"Vzz_1e21_V_per_m2": 7.15, "asymmetry": 0.77, "isotope": "137Ba", "quadrupole_coupling_size_MHz": 40.8, "highest_NQR_line_MHz": 22.3}, "W": {"Vzz_1e21_V_per_m2": 36.6, "asymmetry": 0.04}, "O1": {"Vzz_1e21_V_per_m2": 0.86, "asymmetry": 0.59, "isotope": "17O", "quadrupole_coupling_size_MHz": 0.53, "highest_NQR_line_MHz": 0.15}, "O2": {"Vzz_1e21_V_per_m2": 2.91, "asymmetry": 0.49, "isotope": "17O", "quadrupole_coupling_size_MHz": 1.8, "highest_NQR_line_MHz": 0.518}, "Br1": {"Vzz_1e21_V_per_m2": -9.9, "asymmetry": 0.49, "Vzz_axis": "towards a neighbouring O", "isotope": "79Br", "quadrupole_coupling_size_MHz": 73.9, "highest_NQR_line_MHz": 38.4}, "Br2": {"Vzz_1e21_V_per_m2": -6.72, "asymmetry": 0.71, "Vzz_axis": "along a", "isotope": "79Br", "quadrupole_coupling_size_MHz": 50.1, "highest_NQR_line_MHz": 27.1}}}, "structure": {"cell": {"a": 5.909, "b": 14.09, "c": 11.705}, "sites": [["Ba", "4c", 0, 0.1052, 0.25], ["Ba", "8f", 0, 0.3448, 0.0374], ["W", "4c", 0, 0.7611, 0.25], ["O", "4c", 0, 0.8843, 0.25], ["O", "16h", 0.2203, 0.2739, 0.6383], ["Br", "4a", 0, 0, 0], ["Br", "4c", 0, 0.507, 0.25]], "relaxed_in": "r²SCAN", "starting_structure": "a guess, made by putting other elements into another crystal's structure, and relaxing or resizing it with learned potentials"}, "ground_state": {"method": "r²SCAN", "program": "dft", "energy_above_hull_meV_per_atom": 0, "magnetic_order": "none"}, "notes_on_the_results": {"notes": ["By Löwdin's projections, Br1's p orbital along the axis of Vzz holds 1.85 electrons, and the two across it 1.80 each on average; Br2's p orbital along the axis of Vzz holds 1.82 electrons, and the two across it 1.80 each on average. These counts move charge from anions to cations, so they compare only between sites with like neighbours, and to about 0.03 electron. In our tests an imbalance of under 0.2 electron followed the gradient poorly."]}, "run_times": {"this_property": ["r²SCAN single point with electric field gradients (22 atoms, 80 k-points): 23 s on 4 vCPUs (Intel Xeon).", "r²SCAN single point (22 atoms, 80 k-points): 38 s on 4 vCPUs (Intel Xeon).", "Together these used 4.1 vCPU-minutes."]}}